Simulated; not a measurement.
{"formula": "Sc3RuIn3Sn2", "space_group": "P-62m", "property": "Mössbauer parameters", "of": {"nucleus": "119Sn"}, "method": {"name": "r²SCAN", "program": "dft", "known_error": "In our tests its isomer shifts missed 27 measured ones by 0.12 mm/s on average, and its splittings were typically a quarter off, and too large for tin(II)."}, "notes": ["The parameters are for atoms at rest. Velocities are for the γ ray of 23.87 keV. The splitting has the sign of eQVzz, for the excited level's tabulated quadrupole moment Q of −132 mb (Stone, IAEA, INDC(NDS)-0833, 2021).", "The isomer shift is against CaSnO₃ or SnO₂, from the density at the nucleus by a straight line that is fitted to the measured shifts of 27 sites. How well it ranks similar crystals hasn't been tested.", "Spin–orbit coupling is left out, which can move the gradients at and beside In and Sn. In our tests it moved some heavy elements' by next to nothing, and Bi's in Bi₂Se₃ by over half."], "values": {"sites": {"Sn": {"isomer_shift_mm_per_s": 1.77, "quadrupole_splitting_mm_per_s": 0.74, "Vzz_1e21_V_per_m2": -8.98, "asymmetry": 0, "Vzz_axis": "along c"}}}, "structure": {"cell": {"a": 7.382, "c": 4.229}, "sites": [["Sc", "3f", 0.3809, 0, 0], ["Ru", "1a", 0, 0, 0], ["In", "3g", 0.7611, 0, 0.5], ["Sn", "2d", "1/3", "2/3", 0.5]], "relaxed_in": "r²SCAN", "starting_structure": "a guess, made by putting other elements into a known structure and scaling its cell"}, "ground_state": {"method": "r²SCAN", "program": "dft", "energy_above_hull_meV_per_atom": 43, "magnetic_order": "none"}, "notes_on_the_results": {"notes": ["By Löwdin's projections, Sn's valence shell holds 1.31 s and 3.25 p electrons, of which the p orbital along the axis of Vzz holds 1.22 electrons, and the two across it 1.01 each on average. These counts move charge from anions to cations, so they compare only between sites with like neighbours, and to about 0.03 electron. In our tests such counts followed large changes of a gradient, but not always those of about 10%. In a few test crystals an s electron was worth about +3.6 mm/s of shift, and a p electron −0.4."]}, "run_times": {"this_property": ["r²SCAN single point with electric field gradients (9 atoms, 2,299 k-points): 21 s on 16 vCPUs (AMD EPYC).", "r²SCAN single point with electric field gradients (9 atoms, 1,215 k-points): 33 s on 4 vCPUs (AMD EPYC).", "r²SCAN single point (9 atoms, 588 k-points): 39 s on 4 vCPUs (Intel Xeon).", "Together these used 10 vCPU-minutes."]}}